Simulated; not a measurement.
{"material": "amorphous SiO₂/largely crystalline HfO₂ with an oxide layer of 75% Rb and 25% Y", "family": "dipole layers between amorphous silica and largely crystalline hafnia", "design": {"dopant": "Rb", "codopant": "Y", "share": 25}, "added_cations_1e14_per_cm2": {"Rb": 5.44, "Y": 1.81}, "method": "Learned potentials made this structure. NEP89 quenched the two films, and PET-MAD relaxed them, and then, with every mass set to 25 u, melted the middle of the stack at 5000 K, held it at 3200 K for 4.5 ps, cooled it to 1400 K in 9 ps and then to 100 K, and relaxed it. r²SCAN at 500 eV (PAW, Γ point, dipole correction) then relaxed it for up to 12 steps, towards 0.12 eV/Å. Atoms tagged 0 stayed where the potentials put them, and those tagged 2 moved as one body. The undoped stacks' and crystalline oxides' values were calculated beforehand in the DFT code, with the same PAW files. A threshold shift is the vacuum step of a blank, which is the same stack with a layer of HfO₂, less this stack's.", "check_against_measurements": "This method missed its check: for six elements, differences between mean shifts were 0.32 V off, where 0.25 was allowed and predicting no change gives 0.44. That supports a large change's direction, and not its size. The other quantities are unchecked. No measured shift was compared for Rb. Measured with Y alone, in other stacks: −0.14 V for 0.1 nm of its oxide, and −0.22 V for 0.7 nm (Zheng et al., IEEE Transactions on Electron Devices, 2022).", "limits": "There is no silicon channel, gate metal or fixed charge, and the layer was put at the interface by hand. The potentials have no explicit long-range electrostatics. PET-MAD's energies favour large dipoles more than r²SCAN's do, so it probably exaggerates differences between layers. The slab's free faces can set its gap. The melt's height is fixed by an assumed volume for each oxide, which the added thickness mostly repeats.", "note": "This is one small glass. Its step scatters from glass to glass by 0.6 to 1.2 V, depending on the layer, so only the mean of many is a prediction. A state's shares are as the DFT code divides it among the atoms, and another division would give other shares.", "zero_of_the_shifts": "The blank only adds HfO₂ to HfO₂, which should shift nothing, yet its vacuum step lies 0.26 ± 0.05 V from that of the stack with no layer, for an unknown cause. So the zero of these shifts is unsure by about that much, and those from the blank were mostly more negative than the measured ones.", "threshold_shift_of_all_cells_V": {"mean": -1.668, "standard_error": 0.107, "cells": 122, "mean_from_the_stack_with_no_layer": -1.406}, "r2SCAN": {"vacuum_step_hafnia_less_silica_eV": 0.428, "slab_gap_eV": 3.989, "highest_filled_state_shares": {"Si": 0.0, "O": 0.95, "Hf": 0.05, "Rb": 0.0, "Y": 0.0}, "lowest_empty_state_shares": {"Si": 0.26, "O": 0.71, "Hf": 0.01, "Rb": 0.03, "Y": 0.0}, "threshold_shift_V": -2.207, "largest_force_left_eV_per_angstrom": 0.062, "dopants": {"Rb": {"effective_coordination_number": 6.0, "oxygen_bond_angstrom": 2.895, "share_of_its_oxygens_on_Si": 0.69, "share_of_its_oxygens_on_Hf": 0.38}, "Y": {"effective_coordination_number": 5.57, "oxygen_bond_angstrom": 2.258, "share_of_its_oxygens_on_Si": 0.09, "share_of_its_oxygens_on_Hf": 1.0}}, "Si_O_Si_bridges": 45, "oxygens_on_one_Si": 6, "O_O_bonds": 0}, "structure_from_the_learned_potentials": {"cell_angstrom": [10.5, 10.5, 29.0], "elements": "Si O O Si O O O O O O O O O O Si O O O O Si O Si O Si O O O Si O O Si O Si Si O O O O O Si O O Si Si Si Si Si O O O O O O Si Si O O O Si Si Si Si O O O O O O Si Si O O O O O Hf O O Hf Hf O O O Hf Hf O Hf O Hf O O Hf O O O O O O O O O O Hf Hf O Hf O Hf Hf Hf O O Hf O O O O O O O O Hf O O O O O O Hf O O Hf O Hf Hf O Hf O Hf Hf Hf O O O Rb O Y Rb Rb O Rb O O Rb O Rb Y O", "tags": "01100000110010110111111101010010011001101110101111100110110000110000011012222112121222122211122222122121112111112111221112112121122211112221212211111111111111", "positions_angstrom": [[5.218, 5.362, 7.965], [1.288, 5.856, 11.186], [8.19, 3.698, 9.378], [4.324, 3.213, 6.076], [1.137, 1.319, 5.892], [6.629, 0.207, 6.094], [0.399, 10.289, 8.046], [4.559, 6.758, 7.406], [2.556, 3.698, 10.329], [1.93, 1.16, 12.442], [2.836, 3.386, 5.434], [2.194, 7.564, 6.622], [0.666, 8.072, 9.987], [7.838, 1.337, 8.211], [1.402, 2.971, 9.416], [9.371, 6.087, 10.038], [4.456, 1.588, 6.205], [8.98, 9.365, 9.531], [6.366, 6.805, 11.402], [8.574, 2.38, 13.716], [5.434, 5.322, 9.518], [4.392, 9.861, 9.478], [3.52, 0.299, 10.467], [5.961, 2.61, 11.884], [0.028, 6.51, 5.473], [10.185, 10.326, 11.773], [10.154, 7.907, 7.627], [0.0, 6.859, 11.001], [5.563, 3.87, 5.2], [4.366, 4.037, 7.498], [0.445, 1.299, 11.821], [4.326, 9.26, 6.253], [7.028, 4.199, 5.902], [9.352, 4.789, 9.08], [10.004, 7.366, 12.383], [3.38, 8.829, 8.618], [7.637, 2.713, 6.11], [5.382, 9.018, 10.464], [4.55, 1.932, 12.263], [1.472, 2.885, 6.17], [3.82, 5.805, 11.428], [7.64, 9.335, 11.712], [6.269, 8.416, 11.723], [0.607, 7.782, 6.304], [2.486, 4.81, 11.631], [0.201, 0.11, 6.424], [8.788, 10.152, 10.928], [5.88, 4.253, 11.973], [9.967, 2.223, 12.768], [7.195, 2.104, 12.819], [3.797, 9.989, 13.065], [1.792, 2.91, 7.762], [9.182, 0.542, 6.113], [5.387, 5.55, 11.12], [7.687, 2.158, 9.587], [9.522, 5.233, 7.523], [6.235, 2.273, 10.296], [0.766, 1.733, 10.249], [10.381, 8.952, 8.859], [7.81, 1.194, 6.61], [5.103, 0.162, 6.646], [3.623, 8.076, 7.192], [0.217, 4.035, 9.386], [8.498, 1.213, 10.61], [5.194, 0.178, 8.254], [0.514, 9.245, 5.589], [6.644, 5.122, 7.197], [0.252, 3.848, 5.697], [9.777, 5.136, 5.936], [3.473, 0.707, 12.096], [2.382, 4.278, 13.08], [8.309, 4.967, 5.214], [0.035, 9.947, 19.998], [5.423, 8.632, 21.976], [5.425, 5.913, 21.791], [1.927, 7.167, 23.373], [1.926, 5.914, 21.791], [7.317, 2.223, 19.936], [8.931, 6.31, 19.651], [5.421, 1.912, 23.364], [7.195, 4.814, 20.174], [3.672, 0.619, 23.729], [0.712, 2.366, 16.715], [7.172, 9.75, 22.261], [0.174, 4.504, 22.279], [1.921, 3.387, 21.982], [4.998, 9.515, 14.773], [7.17, 3.059, 23.799], [8.92, 1.912, 23.367], [8.923, 3.39, 21.986], [1.548, 4.842, 17.906], [7.275, 3.677, 18.452], [5.13, 7.754, 18.525], [7.172, 8.314, 23.795], [1.917, 0.663, 21.778], [8.927, 5.918, 21.797], [8.92, 0.665, 21.778], [1.925, 8.634, 21.975], [3.701, 5.249, 20.048], [0.171, 3.058, 23.8], [5.422, 0.661, 21.777], [5.882, 2.46, 17.722], [3.673, 4.502, 22.271], [1.955, 0.888, 19.717], [8.946, 7.859, 18.143], [3.673, 9.085, 18.019], [3.675, 8.315, 23.794], [1.839, 5.923, 19.558], [5.535, 6.076, 19.586], [7.052, 8.818, 18.37], [2.198, 7.657, 18.44], [1.933, 10.248, 18.087], [5.424, 7.166, 23.374], [8.435, 10.483, 17.85], [5.425, 10.289, 18.05], [5.191, 0.898, 15.084], [7.17, 0.617, 23.734], [3.677, 5.87, 23.746], [8.47, 3.742, 14.484], [8.985, 4.916, 18.138], [0.194, 4.672, 20.141], [3.674, 9.75, 22.257], [7.191, 7.331, 19.84], [0.21, 7.212, 19.846], [7.174, 5.87, 23.751], [8.789, 2.377, 17.702], [8.924, 8.636, 21.983], [0.154, 1.973, 19.543], [0.059, 3.582, 18.293], [5.424, 3.386, 21.98], [0.181, 5.871, 23.754], [1.92, 1.912, 23.366], [3.595, 10.022, 20.105], [9.894, 0.931, 16.513], [8.789, 0.931, 19.669], [7.287, 9.984, 20.074], [0.175, 9.752, 22.259], [0.169, 0.617, 23.734], [8.926, 7.169, 23.38], [0.364, 8.736, 18.393], [7.173, 4.504, 22.276], [3.292, 2.195, 19.367], [3.671, 3.06, 23.795], [0.178, 8.315, 23.793], [8.801, 8.643, 14.38], [3.654, 8.823, 16.03], [5.246, 1.27, 19.637], [3.456, 3.025, 16.517], [2.033, 7.952, 13.446], [0.038, 9.585, 16.499], [6.517, 5.585, 14.905], [6.618, 9.147, 16.095], [5.874, 8.393, 13.276], [0.456, 4.671, 14.791], [8.698, 1.136, 14.88], [2.104, 5.864, 8.643], [6.721, 0.943, 16.474], [6.003, 5.151, 17.906]]}, "structure_after_r2SCAN": {"cell_angstrom": [10.5, 10.5, 29.0], "elements": "Si O O Si O O O O O O O O O O Si O O O O Si O Si O Si O O O Si O O Si O Si Si O O O O O Si O O Si Si Si Si Si O O O O O O Si Si O O O Si Si Si Si O O O O O O Si Si O O O O O Hf O O Hf Hf O O O Hf Hf O Hf O Hf O O Hf O O O O O O O O O O Hf Hf O Hf O Hf Hf Hf O O Hf O O O O O O O O Hf O O O O O O Hf O O Hf O Hf Hf O Hf O Hf Hf Hf O O O Rb O Y Rb Rb O Rb O O Rb O Rb Y O", "tags": "01100000110010110111111101010010011001101110101111100110110000110000011012222112121222122211122222122121112111112111221112112121122211112221212211111111111111", "positions_angstrom": [[5.218, 5.362, 7.965], [1.165, 5.847, 11.301], [8.262, 3.708, 9.378], [4.324, 3.213, 6.076], [1.137, 1.319, 5.892], [6.629, 0.207, 6.094], [0.399, 10.289, 8.046], [4.559, 6.758, 7.406], [2.524, 3.754, 10.35], [1.832, 1.325, 12.31], [2.836, 3.386, 5.434], [2.194, 7.564, 6.622], [0.672, 8.089, 9.993], [7.838, 1.337, 8.211], [1.402, 3.05, 9.384], [9.345, 6.15, 10.041], [4.456, 1.588, 6.205], [8.986, 9.37, 9.54], [6.259, 6.924, 11.385], [8.485, 2.75, 13.378], [5.427, 5.394, 9.503], [4.332, 9.923, 9.446], [3.381, 0.429, 10.274], [5.842, 2.761, 11.7], [0.028, 6.51, 5.473], [10.138, 10.456, 11.744], [10.154, 7.907, 7.627], [-0.046, 6.925, 11.037], [5.563, 3.87, 5.2], [4.366, 4.037, 7.498], [0.348, 1.451, 11.675], [4.326, 9.26, 6.253], [7.028, 4.199, 5.902], [9.375, 4.846, 9.092], [9.91, 7.516, 12.367], [3.38, 8.829, 8.618], [7.637, 2.713, 6.11], [5.314, 9.16, 10.477], [4.424, 2.088, 12.007], [1.472, 2.885, 6.17], [3.707, 5.935, 11.318], [7.597, 9.372, 11.698], [6.187, 8.53, 11.718], [0.607, 7.782, 6.304], [2.452, 4.876, 11.658], [0.201, 0.11, 6.424], [8.744, 10.181, 10.919], [5.737, 4.38, 11.901], [9.887, 2.497, 12.467], [7.108, 2.295, 12.58], [3.702, 10.127, 12.795], [1.792, 2.91, 7.762], [9.182, 0.542, 6.113], [5.282, 5.686, 11.077], [7.657, 2.204, 9.55], [9.522, 5.233, 7.523], [6.163, 2.432, 10.12], [0.681, 1.794, 10.096], [10.381, 8.952, 8.859], [7.81, 1.194, 6.61], [5.103, 0.162, 6.646], [3.623, 8.076, 7.192], [0.286, 4.177, 9.358], [8.38, 1.215, 10.585], [5.194, 0.178, 8.254], [0.514, 9.245, 5.589], [6.644, 5.122, 7.197], [0.252, 3.848, 5.697], [9.777, 5.136, 5.936], [3.358, 0.87, 11.884], [2.478, 4.324, 13.101], [8.309, 4.967, 5.214], [-0.256, 10.689, 19.544], [5.114, 9.392, 21.468], [5.115, 6.672, 21.284], [1.617, 7.927, 22.865], [1.616, 6.673, 21.284], [6.999, 2.955, 19.396], [8.631, 6.985, 19.148], [5.112, 2.672, 22.857], [6.903, 5.519, 19.653], [3.362, 1.378, 23.222], [0.455, 3.062, 16.229], [6.863, 10.509, 21.754], [-0.136, 5.264, 21.771], [1.611, 4.147, 21.475], [4.874, 9.905, 14.53], [6.86, 3.819, 23.291], [8.61, 2.672, 22.86], [8.613, 4.15, 21.478], [1.204, 5.625, 17.358], [6.99, 4.387, 17.916], [4.806, 8.498, 18.162], [6.862, 9.073, 23.288], [1.607, 1.423, 21.27], [8.617, 6.678, 21.29], [8.61, 1.425, 21.271], [1.615, 9.394, 21.467], [3.389, 5.952, 19.548], [-0.139, 3.818, 23.293], [5.112, 1.421, 21.27], [5.637, 3.184, 17.094], [3.363, 5.262, 21.764], [1.642, 1.665, 19.221], [8.655, 8.516, 17.682], [3.373, 9.828, 17.668], [3.365, 9.075, 23.286], [1.535, 6.63, 19.052], [5.228, 6.768, 19.094], [6.763, 9.491, 17.971], [1.906, 8.397, 18.026], [1.571, 11.002, 17.6], [5.114, 7.925, 22.866], [8.295, 11.121, 17.433], [5.147, 11.024, 17.58], [5.114, 1.303, 14.587], [6.86, 1.377, 23.226], [3.367, 6.63, 23.239], [8.355, 4.197, 13.956], [8.674, 5.626, 17.57], [-0.126, 5.384, 19.606], [3.364, 10.51, 21.75], [6.897, 8.013, 19.386], [-0.096, 7.909, 19.386], [6.864, 6.63, 23.244], [8.501, 3.054, 17.186], [8.614, 9.396, 21.476], [-0.151, 2.706, 19.009], [-0.241, 4.314, 17.737], [5.114, 4.146, 21.472], [-0.128, 6.631, 23.247], [1.61, 2.672, 22.858], [3.28, 10.8, 19.598], [9.774, 1.494, 16.174], [8.495, 1.677, 19.205], [6.985, 10.743, 19.598], [-0.135, 10.512, 21.752], [-0.141, 1.377, 23.227], [8.616, 7.928, 22.872], [0.056, 9.42, 17.987], [6.863, 5.264, 21.769], [2.99, 2.941, 18.82], [3.361, 3.819, 23.288], [-0.132, 9.074, 23.286], [8.516, 8.589, 14.541], [3.382, 9.483, 15.702], [4.941, 2.033, 19.127], [3.148, 3.443, 15.797], [1.341, 9.113, 13.81], [-0.168, 10.102, 16.0], [6.1, 5.754, 14.541], [6.447, 9.672, 15.857], [5.766, 8.533, 13.253], [0.26, 5.342, 14.287], [8.577, 1.596, 14.58], [2.168, 6.032, 8.821], [6.56, 1.572, 16.044], [5.72, 5.885, 17.399]]}, "run_times": ["melt and quench of 2 cells with the learned potential PET-MAD, 64 runs (158 atoms): 3,027 to 5,849 s each on 4 vCPUs (AMD EPYC).", "r²SCAN relaxation, 123 runs (158 atoms): 144 to 1,060 s each on 16 vCPUs (AMD EPYC, Intel Xeon).", "HSE06 single point, 4 runs (158 atoms): 428 to 952 s each on 16 vCPUs (AMD EPYC, Intel Xeon)."]}